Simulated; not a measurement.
{"formula": "HgSe", "space_group": "F-43m", "property": "the optical frequencies, with the atoms that move in each", "method": {"name": "lattice dynamics at Γ, starting from the crystal as relaxed in r²SCAN+D3", "program": "our DFT code", "run_in": "r²SCAN+D3", "as_run": ["Our DFT code calculated the vibrations at Γ by perturbation theory in r²SCAN+D3, for the relaxed crystal."], "in_general": "The harmonic frequencies at the zone centre of the primitive cell are calculated in the ground state's own method and magnetic order, for a metal or an insulator. They leave out the longitudinal shift, anharmonicity and the rest of the zone, so they can't show that a crystal is stable. Against 15 or more crystals' measurements, r²SCAN's and HSE06's highest frequency was typically 2 or 3% off, more if soft. Our DFT code gives the force constants, or VASP the forces on displaced atoms, from which our own scripts take them. The scripts impose the crystal's symmetry and the acoustic sum rule, and find the modes."}, "notes": ["Our DFT code calculated the vibrations at Γ by perturbation theory in r²SCAN+D3, for the relaxed crystal."], "structure": {"cell": {"a": 6.149}, "sites": [["Hg", "4a", 0, 0, 0], ["Se", "4c", 0.25, 0.25, 0.25]], "relaxed_in": "r²SCAN+D3", "starting_structure": "a measured one from the Crystallography Open Database"}, "values": {"lowest_optical_vibration_at_Γ_in_cm⁻¹": 121, "highest_vibration_at_Γ_without_the_longitudinal_shift_in_cm⁻¹": 121}, "notes_on_the_results": {"notes": ["Optical vibrations at Γ in cm⁻¹: 121 (×3). Its kinetic energy is 72% Se and 28% Hg.", "Each element's frequency in cm⁻¹, if one of its atoms moved in every primitive cell, all in step, with the other atoms held, as a root mean square over sites and directions: Hg 64 and Se 102. The root mean square of all the frequencies at Γ, with the three acoustic ones as zero, is 85 cm⁻¹."]}, "run_times": {"this_calculation": ["Our DFT code, r²SCAN+D3 DFPT Γ-point phonons with their ground state (2 atoms, 15×15×15 k-mesh): 32 s on 16 vCPUs (Intel Xeon)."]}}